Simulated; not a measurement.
{"formula": "Tl6SeS2", "space_group": "P31m", "property": "electric field gradients and quadrupole couplings", "method": {"name": "r²SCAN+rVV10", "program": "dft", "known_error": "In our tests on 74 crystals, 83 quadrupole couplings of various elements lay typically 10% from the measured ones, and within 25% four times in five, though small ones can be far off."}, "notes": ["The gradients are for atoms at rest. Vzz is the tensor's principal value of largest size. A coupling is the size of eQVzz/h, for the isotope's tabulated quadrupole moment Q (Stone, IAEA, INDC(NDS)-0833, 2021). A site's number counts its element's sites in the structure's order.", "Spin–orbit coupling is left out, which can move the gradients at and beside Tl. In our tests it moved some heavy elements' by next to nothing, and Bi's in Bi₂Se₃ by over half.", "We haven't compared a gradient at Tl1 and Tl2 with measurement, so the known error doesn't cover it.", "The remaining notes are on the crystal's structure and ground state.", "The gap in r²SCAN+rVV10 is typically 20 to 30% too narrow, by our tests.", "With spin–orbit coupling a gap in r²SCAN+rVV10 is usually too narrow, so it needn't be nearer the real one than the gap without."], "caution": "Some of these results are doubtful; see the notes after them.", "values": {"sites": {"Tl1": {"Vzz_1e21_V_per_m2": -8.44, "asymmetry": 0.88}, "Tl2": {"Vzz_1e21_V_per_m2": -11.8, "asymmetry": 0.68}, "Se": {"Vzz_1e21_V_per_m2": -6.25, "asymmetry": 0.0}, "S": {"Vzz_1e21_V_per_m2": -0.99, "asymmetry": 0.0, "Vzz_axis": "along c", "isotope": "33S", "quadrupole_coupling_size_MHz": 1.66, "highest_NQR_line_MHz": 0.831}}}, "structure": {"cell": {"a": 7.103, "c": 6.068}, "sites": [["Tl", "3c", 0.2884, 0, 0], ["Tl", "3c", 0.6056, 0, 0.451], ["Se", "1a", 0, 0, 0.6058], ["S", "2b", "1/3", "2/3", 0.7739]], "relaxed_in": "r²SCAN+rVV10", "starting_structure": "a calculated one, made by putting other elements into a structure from the Materials Project or the Crystallography Open Database and relaxing it with the learned potential PET-OMat"}, "ground_state": {"method": "r²SCAN+rVV10", "program": "dft", "energy_above_hull_meV_per_atom": 0, "magnetic_order": "none"}, "notes_on_the_results": {"notes": ["By Löwdin's projections, S's p orbital along the axis of Vzz holds 1.54 electrons, and the two across it 1.52 each on average. These counts move charge from anions to cations, so they compare only between sites with like neighbours, and to about 0.03 electron. In our tests an imbalance of under 0.2 electron followed the gradient poorly.", "Where the asymmetry is near 1, Vzz's sign and axis say little.", "The remaining notes are on the crystal's structure and ground state.", "The crystal's relaxation moved far from the starting structure."]}, "run_times": {"this_property": ["r²SCAN+rVV10 single point with electric field gradients (9 atoms, 150 k-points): 41 s on 4 vCPUs (Intel Xeon).", "r²SCAN+rVV10 single point (9 atoms, 150 k-points): 40 s on 4 vCPUs (Intel Xeon).", "Together these used 5.4 vCPU-minutes."]}}